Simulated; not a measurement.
{"formula": "Ca2In3Si2", "space_group": "C2/m", "property": "optical response and colour of a metal", "method": {"name": "r²SCAN", "program": "dft", "known_error": "In our tests on 21 metals, its reflectance near 633 nm missed the measured one by 4 percentage points in the median, but by 19 to 28 in copper, TiN and AuAl₂, and in an earlier test by 38 in VN."}, "notes": ["The spectrum is that of independent particles, without local fields or spin–orbit coupling. The free electrons' damping isn't calculated, but taken as 0.1 eV. The transitions between bands are smeared by 0.1 eV, and their lifetimes, which would smooth peaks and dips, are left out.", "A reflectance is a flat surface's at normal incidence, and the colour is that of its mirror reflection in daylight. They and ε are means over polarisations. The film is free-standing and has that mean ε, and the sunlight is AM1.5G. The sphere is far smaller than the wavelength, and a value for a range is a mean over photon energy.", "The lowest plasmon is taken as the first energy at which ε₁ rises through zero with an ε₂ under 2, or under 5 if that zero is sharp. The strongest peak of energy loss can lie far higher. Over 8 eV ε₁ often grazes zero, so the plasmon can be many eV wide, and another zero could have counted. Its energy hasn't been tested against measurement."], "values": {"unscreened_plasma_energy_of_free_electrons_eV": 4.8, "least_unscreened_plasma_energy_over_polarisations_eV": 4.04, "polarisation_of_plasmon_and_onset": "in the direction in which the crystal conducts best", "lowest_plasmon_eV": 12.67, "interband_onset_eV": null, "reflectance_percent": {"450 nm": 61, "550 nm": 61, "633 nm": 61, "650 nm": 61}, "permittivity_at_633_nm": {"ε1": -6.0, "ε2": 23}, "interband_ε2": {"0.5 eV": 85, "0.75 eV": 40, "1 eV": 33, "1.25 eV": 32, "1.5 eV": 30, "2 eV": 22, "3 eV": 13, "5 eV": 5.3}, "plasmonic_quality_−ε1/ε2_at_633_nm": 0.27, "colour_CIELAB": {"L*": 82, "a*": 0, "b*": 0, "C*": 0}, "sunlight_absorbed_by_an_opaque_piece_percent": 35, "daylight_through_a_10_nm_film_percent": 20, "width_of_hyperbolic_range_eV": 0.0, "absorption_of_a_small_sphere_in_water_um2_per_um3": {"400 to 700 nm": 14, "700 to 1350 nm": 4.6}, "mean_interband_ε2_from_800_to_2500_nm": 39}, "structure": {"cell": {"a": 10.844, "b": 4.355, "c": 7.187, "beta": 101.82}, "sites": [["Ca", "4i", 0.3766, 0, 0.6645], ["In", "2a", 0, 0, 0], ["In", "4i", 0.3098, 0, 0.1515], ["Si", "4i", 0.0894, 0, 0.6218]], "relaxed_in": "r²SCAN", "starting_structure": "a calculated one from the Alexandria database"}, "ground_state": {"method": "r²SCAN", "program": "dft", "energy_above_hull_meV_per_atom": 116, "magnetic_order": "none"}, "notes_on_the_results": {"notes": ["The free electrons' plasma energy is 4.80 eV (5.2 perpendicular to the bc plane, 5.1 along b and 4.0 along c). The plasmon is given for light polarised in the direction in which the crystal conducts best. With the transitions between bands, the lowest plasmon lies at 12.67 eV, where that polarisation's ε₁ rises through zero and ε₂, with the free electrons' part, is 0.14.", "Up to 8 eV, the mean ε₂ of the transitions between bands has a local peak of 91 at 0.4 eV. For light polarised in the direction in which the crystal conducts best, the ε₂ of the transitions between bands is already over 1 at 0.3 eV, the lowest energy that is looked at, so no onset is given. A clear window, in which it stays under 1 just above the plasmon, is looked for only where the plasmon lies under 5 eV.", "At 633 nm, depending on the polarisation, the reflectance runs from 58 to 65%, a contrast of 7 points.", "The absorption of a small sphere of it in water has no strong, clear peak between 0.5 and 5 eV, but rises to 93 μm² per μm³ by 5 eV. The sphere's plasmon needs ε₁ near −3.5 and a small ε₂.", "From 1.23 eV to 1.31 eV, ε₁ is negative for one polarisation and positive for another, and that is the widest of several such stretches. But to count as hyperbolic it has to be larger in size than ε₂ in both, and no such range is 0.05 eV wide. Within that stretch it comes nearest at 1.28 eV, where ε is −9.2 + 42i along c and 0.52 + 31i along b."]}, "run_times": {"this_property": ["r²SCAN single point with independent-particle optics (7 atoms, 400 k-points, 200-point k-mesh for the optics, 92 bands, k·p interpolation between the k-points): 2.2 min on 4 vCPUs (Intel Xeon)."]}}